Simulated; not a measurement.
{"formula": "LiNiCoF6", "space_group": "P4_2nm", "property": "band gap", "method": {"name": "HSE06, without phonons or spin–orbit coupling", "program": "dft", "known_error": "In our tests on 44 magnetic insulators of 3d metals, HSE06 missed the measured gap, mostly an edge of absorption, by 0.7 eV on average, and was usually too wide."}, "notes": ["Excitations within a partly filled d shell can absorb light far below this gap.", "The remaining notes are on the crystal's structure and ground state.", "r²SCAN+U can choose the wrong magnetic order, or give one to a crystal that really has none."], "structure": {"cell": {"a": 4.588, "c": 9.087}, "sites": [["Li", "2a", 0, 0, 0], ["Ni", "2a", 0, 0, 0.3365], ["Co", "2a", 0, 0, 0.6698], ["F", "4c", 0.1956, 0.1956, 0.5077], ["F", "4c", 0.1964, 0.1964, 0.8309], ["F", "4c", 0.2099, 0.2099, 0.172]], "relaxed_in": "r²SCAN+U (U = 2.4 eV on Ni and 2.3 eV on Co)", "starting_structure": "a calculated one from the Materials Project"}, "values": {"band_gap_eV": 3.04, "gap_type": "indirect, but nearly direct", "valence_top_at": "Γ", "conduction_bottom_at": "A", "least_direct_gap_eV": 3.07, "least_direct_gap_at": "A", "sizes_of_the_largest_moments_within_atomic_spheres_μB": {"Co": 3.2, "Ni": 1.74, "F": 0.12}}, "ground_state": {"method": "r²SCAN+U", "program": "dft", "energy_above_hull_meV_per_atom": 0, "band_gap_eV": 1.91, "magnetic_order": "antiferromagnetic"}, "run_times": {"this_property": ["HSE06 single point with band energies (18 atoms, 75 k-points, bands at 7 k-points, spin-polarised): 40 s on 16 vCPUs (AMD EPYC)."]}}